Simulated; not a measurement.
{"material": "amorphous Sc₀.₆Sn₀.₄O₁.₇ on GaAs", "family": "amorphous insulators on silicon, germanium and other cubic channels", "design": {"channel": "GaAs", "host": "Sc", "guest": "Sn", "share": 0.4, "nitrogen": 0}, "what": "one cell of amorphous Sc₀.₆Sn₀.₄O₁.₇", "formula": "Sc24Sn16O68", "method": "Quenched from the melt with the learned potential PET-MAD, which also gave the vibrations, and relaxed with its cell in r²SCAN (our DFT code). The gap with vibrations is from one snapshot, so its difference from the gap at rest is noisy. A gap is at Γ. It passes over one filled level for every 20 anions, and up to as many empty ones that are spread over fewer than ten atoms. The optical permittivity is from r²SCAN in VASP.", "check_against_measurements": {"summary": "This method failed its check, against internal photoemission from one group on 12 channels and photoemission from seven groups on silicon. Between channels, a change in the insulator's conduction edge over the channel's valence edge was 0.68 eV off (root mean square), where 0.5 was allowed and predicting no change gives 0.70. A change of insulator was 0.69 eV off for electrons, against 0.64, and 0.87 for holes, against 0.92. Without silica, both were about twice as far off as predicting no change. Against internal photoemission, the conduction edges of insulators other than silica lay 0.5 eV too low on silicon, on average, and 0.5 eV too high on germanium. Barriers for holes were 0.7 eV too high on average, and Al₂O₃'s and HfO₂'s on silicon 0.9 to 2.3 eV too high. Nine of the alloy channels weren't compared, SiGe among them. The channel's gap, which the barrier for electrons subtracts, is unchecked, as are the density, the permittivity and the bonds.", "properties": {}}, "caveats": ["By our own rule, a cell is partly crystallised if its cations' strongest Bragg peak is over half a perfect crystal's. Glassy ones have 0.15 to 0.4 of it, and some lie between.", "The hybrid's gaps of these glasses can miss those of real films by about 2 eV either way. Silica's is 9.9 eV against a measured 8.9 (Afanas'ev and Stesmans, 2000)."], "quench_ps": 14.4, "partly_crystallised": false, "density_g_cm3": 4.761, "optical_permittivity_zz": 3.901, "gap_ev": {"r2scan": 2.924, "hse06": 3.95, "dielectric_dependent_pbe0": 4.756, "dielectric_dependent_pbe0_with_vibrations": 4.433}, "cations": {"Sc": {"anions_around": 5.875, "median_bond_angstrom": 2.116}, "Sn": {"anions_around": 5.625, "median_bond_angstrom": 2.054}}, "largest_force_left_ev_angstrom": 0.036, "structure_from_learned_potential": {"lattice_angstrom": [[11.266, 0.0, 0.0], [0.0, 11.266, 0.0], [0.0, 0.0, 11.266]], "sites_fractional": [["Sn", 0.3672, 0.8213, 0.3965], ["Sc", 0.7597, 0.3089, 0.1472], ["Sn", 0.8902, 0.5524, 0.3367], ["O", 0.5295, 0.0389, 0.9034], ["Sc", 0.7815, 0.7359, 0.1227], ["O", 0.3041, 0.4348, 0.122], ["Sc", 0.6945, 0.3641, 0.4554], ["Sn", 0.3556, 0.9938, 0.9032], ["O", 0.2024, 0.0339, 0.5179], ["O", 0.123, 0.2954, 0.1627], ["O", 0.0586, 0.8956, 0.6332], ["Sn", 0.5987, 0.8732, 0.65], ["O", 0.7483, 0.8186, 0.5521], ["O", 0.4145, 0.8835, 0.0286], ["O", 0.6193, 0.5399, 0.486], ["O", 0.5136, 0.8776, 0.4894], ["Sn", 0.7941, 0.0244, 0.168], ["O", 0.3953, 0.5596, 0.6448], ["Sc", 0.2556, 0.2536, 0.0517], ["Sn", 0.8151, 0.8339, 0.3894], ["Sc", 0.9828, 0.347, 0.5365], ["Sc", 0.411, 0.3421, 0.4493], ["O", 0.2228, 0.0964, 0.9763], ["O", 0.1042, 0.6373, 0.5879], ["Sn", 0.927, 0.5116, 0.0087], ["O", 0.3983, 0.9799, 0.3169], ["O", 0.0309, 0.4379, 0.3655], ["Sc", 0.5711, 0.2122, 0.9421], ["Sc", 0.8971, 0.8565, 0.7311], ["O", 0.0541, 0.1947, 0.66], ["O", 0.7551, 0.4344, 0.2908], ["O", 0.1066, 0.4218, 0.6594], ["O", 0.5507, 0.3235, 0.5743], ["O", 0.627, 0.3699, 0.0302], ["O", 0.533, 0.7048, 0.9199], ["Sn", 0.7362, 0.1553, 0.6231], ["O", 0.6779, 0.1744, 0.4496], ["Sc", 0.7794, 0.045, 0.8904], ["O", 0.7118, 0.8991, 0.7935], ["Sc", 0.5642, 0.04, 0.4182], ["Sn", 0.2797, 0.1011, 0.3728], ["O", 0.2199, 0.3461, 0.8992], ["O", 0.1872, 0.8124, 0.3298], ["O", 0.0995, 0.8556, 0.0699], ["O", 0.2919, 0.2709, 0.3248], ["Sn", 0.271, 0.5086, 0.9572], ["Sc", 0.0028, 0.5901, 0.7438], ["O", 0.8888, 0.8593, 0.218], ["O", 0.5792, 0.7021, 0.6785], ["O", 0.773, 0.6111, 0.9928], ["O", 0.5344, 0.5586, 0.1293], ["Sc", 0.5923, 0.871, 0.965], ["O", 0.8568, 0.6784, 0.6948], ["O", 0.0071, 0.7463, 0.8411], ["O", 0.5836, 0.0505, 0.6201], ["O", 0.4186, 0.8623, 0.7486], ["O", 0.7193, 0.1417, 0.0458], ["O", 0.9796, 0.9384, 0.4092], ["O", 0.0988, 0.5676, 0.9865], ["O", 0.9495, 0.7096, 0.4066], ["O", 0.1486, 0.0647, 0.2594], ["Sc", 0.0927, 0.7818, 0.4886], ["O", 0.9421, 0.9959, 0.8514], ["O", 0.6128, 0.7859, 0.1215], ["Sc", 0.2427, 0.9232, 0.6683], ["Sc", 0.4794, 0.3876, 0.1463], ["Sc", 0.6177, 0.5395, 0.9476], ["O", 0.5264, 0.3923, 0.3195], ["O", 0.7156, 0.1784, 0.7976], ["O", 0.8203, 0.3014, 0.5808], ["O", 0.9252, 0.6059, 0.1668], ["O", 0.4324, 0.2333, 0.0638], ["O", 0.2037, 0.8965, 0.8556], ["Sc", 0.0693, 0.0026, 0.9689], ["Sn", 0.4246, 0.6794, 0.7793], ["Sc", 0.4969, 0.4183, 0.7171], ["Sn", 0.0198, 0.062, 0.544], ["O", 0.9051, 0.3558, 0.0831], ["O", 0.7658, 0.9131, 0.0263], ["O", 0.9748, 0.0521, 0.1203], ["O", 0.2447, 0.6384, 0.8118], ["O", 0.6499, 0.498, 0.7614], ["O", 0.7402, 0.683, 0.3054], ["O", 0.435, 0.5039, 0.8786], ["O", 0.7028, 0.9609, 0.3145], ["O", 0.2769, 0.7947, 0.5458], ["Sc", 0.1907, 0.4136, 0.2773], ["Sc", 0.1908, 0.2705, 0.7348], ["Sc", 0.4443, 0.1718, 0.6566], ["Sn", 0.235, 0.5217, 0.5855], ["O", 0.2864, 0.4811, 0.4231], ["O", 0.8577, 0.0263, 0.6151], ["O", 0.0183, 0.2019, 0.4277], ["O", 0.293, 0.6722, 0.0359], ["O", 0.4417, 0.6971, 0.3008], ["O", 0.4796, 0.2656, 0.8013], ["Sc", 0.4467, 0.7221, 0.1145], ["Sc", 0.5876, 0.5802, 0.314], ["O", 0.4234, 0.1537, 0.4712], ["O", 0.3222, 0.3232, 0.6241], ["Sc", 0.0079, 0.1956, 0.2448], ["Sn", 0.7203, 0.5965, 0.6227], ["Sn", 0.0645, 0.9074, 0.2377], ["Sn", 0.1531, 0.741, 0.9425], ["O", 0.8287, 0.1802, 0.2509], ["O", 0.8465, 0.5011, 0.5106], ["O", 0.3086, 0.0841, 0.7414], ["O", 0.9269, 0.4721, 0.8391]]}, "structure_after_r2scan": {"lattice_angstrom": [[11.243, 0.253, 0.043], [0.253, 11.498, 0.049], [0.043, 0.049, 10.978]], "sites_fractional": [["Sn", 0.3706, 0.8275, 0.3941], ["Sc", 0.7573, 0.3106, 0.1479], ["Sn", 0.8933, 0.5554, 0.346], ["O", 0.526, 0.0389, 0.9099], ["Sc", 0.7844, 0.737, 0.1238], ["O", 0.2988, 0.436, 0.1233], ["Sc", 0.6844, 0.3571, 0.4452], ["Sn", 0.3537, 0.9949, 0.9032], ["O", 0.2017, 0.0316, 0.5127], ["O", 0.1211, 0.2997, 0.1617], ["O", 0.0605, 0.8973, 0.6311], ["Sn", 0.6015, 0.8713, 0.6476], ["O", 0.7613, 0.8376, 0.5567], ["O", 0.4101, 0.8802, 0.0287], ["O", 0.6271, 0.5313, 0.4885], ["O", 0.5164, 0.8791, 0.4857], ["Sn", 0.7948, 0.0266, 0.168], ["O", 0.3978, 0.5548, 0.6431], ["Sc", 0.2574, 0.255, 0.0538], ["Sn", 0.823, 0.8364, 0.389], ["Sc", 0.9812, 0.3449, 0.5408], ["Sc", 0.4083, 0.3353, 0.4488], ["O", 0.2201, 0.1047, 0.9706], ["O", 0.1128, 0.6378, 0.5939], ["Sn", 0.9306, 0.5049, 0.0133], ["O", 0.3984, 0.9836, 0.3131], ["O", 0.03, 0.4346, 0.3724], ["Sc", 0.5668, 0.2101, 0.9481], ["Sc", 0.8946, 0.8541, 0.7256], ["O", 0.0565, 0.1965, 0.6605], ["O", 0.7589, 0.4416, 0.292], ["O", 0.1033, 0.4223, 0.6629], ["O", 0.5489, 0.3153, 0.579], ["O", 0.6226, 0.3666, 0.0313], ["O", 0.5301, 0.7007, 0.9179], ["Sn", 0.7305, 0.1577, 0.6146], ["O", 0.6674, 0.1735, 0.4396], ["Sc", 0.7697, 0.0407, 0.8866], ["O", 0.7072, 0.8951, 0.796], ["Sc", 0.5607, 0.0393, 0.4144], ["Sn", 0.2768, 0.1055, 0.3685], ["O", 0.2226, 0.3526, 0.8998], ["O", 0.193, 0.8171, 0.3273], ["O", 0.1017, 0.8625, 0.0649], ["O", 0.2941, 0.2711, 0.3187], ["Sn", 0.2701, 0.5126, 0.9563], ["Sc", 0.9995, 0.5874, 0.7475], ["O", 0.8943, 0.8582, 0.2138], ["O", 0.5836, 0.7009, 0.6674], ["O", 0.7722, 0.6032, 0.0052], ["O", 0.5312, 0.5551, 0.133], ["Sc", 0.5893, 0.8665, 0.9636], ["O", 0.8479, 0.6784, 0.7036], ["O", 0.0069, 0.7502, 0.8348], ["O", 0.5856, 0.047, 0.6158], ["O", 0.4252, 0.8636, 0.7484], ["O", 0.7203, 0.1435, 0.0441], ["O", 0.981, 0.9426, 0.4052], ["O", 0.094, 0.5704, 0.9614], ["O", 0.9567, 0.7105, 0.4101], ["O", 0.1506, 0.0683, 0.2505], ["Sc", 0.1, 0.7799, 0.4909], ["O", 0.9349, 0.9904, 0.8518], ["O", 0.6126, 0.7734, 0.1186], ["Sc", 0.2457, 0.9261, 0.6659], ["Sc", 0.4746, 0.3893, 0.1495], ["Sc", 0.6174, 0.5373, 0.9549], ["O", 0.5317, 0.3874, 0.3227], ["O", 0.7032, 0.1766, 0.7927], ["O", 0.8136, 0.2995, 0.5685], ["O", 0.938, 0.599, 0.1711], ["O", 0.4341, 0.2337, 0.0761], ["O", 0.2033, 0.9024, 0.8533], ["Sc", 0.0683, 0.0083, 0.9608], ["Sn", 0.4296, 0.6807, 0.7691], ["Sc", 0.4948, 0.4138, 0.7245], ["Sn", 0.0204, 0.0643, 0.5429], ["O", 0.9064, 0.3498, 0.0861], ["O", 0.7554, 0.9156, 0.0304], ["O", 0.9724, 0.053, 0.1185], ["O", 0.2555, 0.6495, 0.8104], ["O", 0.647, 0.4923, 0.7672], ["O", 0.746, 0.685, 0.3119], ["O", 0.4365, 0.5009, 0.8864], ["O", 0.7042, 0.9608, 0.313], ["O", 0.2835, 0.7952, 0.5481], ["Sc", 0.1853, 0.4143, 0.2772], ["Sc", 0.1902, 0.2709, 0.7394], ["Sc", 0.4496, 0.1688, 0.6619], ["Sn", 0.2368, 0.5122, 0.589], ["O", 0.2855, 0.4767, 0.4201], ["O", 0.8603, 0.0359, 0.6159], ["O", 0.0206, 0.2021, 0.4239], ["O", 0.2829, 0.6699, 0.0446], ["O", 0.4471, 0.7003, 0.3022], ["O", 0.467, 0.2646, 0.8091], ["Sc", 0.4422, 0.7185, 0.1112], ["Sc", 0.5956, 0.5816, 0.3137], ["O", 0.4169, 0.1526, 0.4743], ["O", 0.3193, 0.3304, 0.6255], ["Sc", 0.0043, 0.1996, 0.2376], ["Sn", 0.7246, 0.5828, 0.6318], ["Sn", 0.0676, 0.9149, 0.2359], ["Sn", 0.1527, 0.7459, 0.9369], ["O", 0.8254, 0.1803, 0.2523], ["O", 0.8638, 0.5085, 0.5279], ["O", 0.3108, 0.0837, 0.7372], ["O", 0.9206, 0.4692, 0.8397]]}, "run_times": ["r²SCAN and HSE06 on the channel's crystal in our DFT code (8 atoms): 46 s on 16 vCPUs (Intel Xeon).", "melt, quench and vibrations of the glass with PET-MAD, 6 runs (108 atoms): 2,103 to 2,204 s each on 4 vCPUs (AMD EPYC).", "r²SCAN relaxation of the glass in our DFT code, 6 runs (108 atoms): 97 to 537 s each on 16 vCPUs (AMD EPYC).", "levels of the glass in our DFT code, once with HSE06 and twice with dielectric-dependent PBE0, 6 runs (108 atoms): 332 to 601 s each on 16 vCPUs (AMD EPYC, Intel Xeon).", "melt and quench of the insulator on the channel with PET-MAD, 10 runs (235 atoms): 562 to 1,365 s each on 16 vCPUs (AMD EPYC, Intel Xeon).", "r²SCAN relaxation of the stack in our DFT code, 10 runs (235 atoms): 255 to 679 s each on 16 vCPUs (AMD EPYC, Intel Xeon)."]}